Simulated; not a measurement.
{"formula": "La4Rh3", "space_group": "I-43d", "property": "dilute substitutional solute", "of": {"solute": "Sn"}, "method": {"name": "r²SCAN supercell, relaxed in a fixed cell and corrected for its strain", "program": "dft", "known_error": "In pure non-magnetic metals, plain r²SCAN missed 22 measured heats of solution by 0.13 eV on average and up to 0.5, 32 changes of volume by 0.6 Å³ and up to 3.8, with transition metals' the worst, and 18 bindings with a vacancy by 0.07 eV and up to 0.2, and all three heats at saturation were 0.3 to 0.7 eV too high; no compound was checked."}, "notes": ["One atom of Sn took the place of one of Rh or La in a supercell of 56 atoms that repeats every 12.7 Å, and the atoms were relaxed in the fixed cell. Each of two unlike sites was calculated."], "values": {"replaces": "Rh", "heat_of_solution_from_its_element_eV": -1.1, "chemical_potential_of_the_replaced_atom_for_that_heat_from_its_element_eV": -1.44, "heat_of_solution_at_saturation_eV": 0.87, "change_of_volume_Å3_per_solute_atom": 17.1}, "structure": {"cell": {"a": 8.989}, "sites": [["La", "16c", 0.0535, 0.0535, 0.0535], ["Rh", "12a", 0.375, 0, 0.25]], "relaxed_in": "r²SCAN", "starting_structure": "a measured one from the Crystallography Open Database"}, "ground_state": {"method": "r²SCAN", "program": "dft", "energy_above_hull_meV_per_atom": 0, "magnetic_order": "none"}, "notes_on_the_results": {"notes": ["Its heat of solution on Rh is −1.10 eV, counted from grey Sn (space group Fd-3m), so dissolving it gives off heat. That is for the growth of the host that favours the solute most, with a chemical potential, counted from the element at 0 K, of −1.44 eV for Rh, in equilibrium with solid La₅Rh₃ from Alexandria. The heat would be −0.01 eV on La, in the growth that favours each. So those differences needn't be site preferences. The Sn prefers the site of Rh to that of La by 1.16 eV where the host is grown poorest in Rh, and the site of Rh to that of La by 1.00 eV where it is poorest in La. At saturation the heat on Rh is 0.87 eV, with chemical potentials, counted from the elements at 0 K, of −1.88 eV for Sn and −1.34 eV for Rh, in equilibrium with solid LaRh from Alexandria and solid La₅RhSn₂ from Alexandria. That heat depends on how stable solid LaRh and solid La₅RhSn₂ really are, for which only a predicted structure was used. The higher the heat at saturation, the less dissolves. r²SCAN puts grey tin about 0.1 eV too low beside the metal, which raises a heat that is counted from it.", "With the Sn on Rh, relaxing moves the nearest atoms: 4 La by 0.29 Å outwards. The Sn stays on the site, and as nearest neighbours has 8 La at 3.14 to 3.42 Å. By the cell's stress and the host's bulk modulus, each atom of Sn would swell the crystal by 17.1 Å³, or 66% of a mean atom's volume. For the fixed cell's strain, 0.03 eV has been taken off its energy there. For a large misfit, larger cells changed the heats by up to 0.2 eV in our three tests, and may change them by more. This state has no moments, and no run started with one on the solute.", "On La the Sn would change the volume by −10.5 Å³, ends 0.63 Å off the site, and has 6 Rh at 2.75 to 2.91 Å.", "No site between the atoms was calculated. Each cell was relaxed again after the Sn had been pushed 0.3 Å off its place, so that no symmetry could hold it. That gained no more than 0.02 eV. A lower form may still have been missed. Zero-point motion and the entropy of vibrations are left out."]}, "run_times": {"this_property": ["Choice of a supercell: 3 s on 16 vCPUs (AMD EPYC).", "r²SCAN single point, 3 runs (14 atoms, 500 k-points): 41 to 45 s each on 4 vCPUs (AMD EPYC), summing to 2.1 min.", "r²SCAN single point, 4 runs (56 atoms): from 57 s (16 k-points, spin-polarised) to 3.0 min (5×5×5 k-mesh) on 16 vCPUs (AMD EPYC), summing to 7.5 min.", "r²SCAN relaxation in a fixed cell, 6 runs (56 atoms, 16 k-points): from 45 s (4 steps) to 2.4 min (5 steps) on 16 vCPUs (AMD EPYC), summing to 8.5 min.", "Together these used 4.4 vCPU-hours.", "Its runs, timed or not, include those on the perfect crystal, but not any shared ones behind its elements' energies and its competing phases."]}}